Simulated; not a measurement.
{"formula": "C26H20N2O2S4", "space_group": "P-1", "property": "relaxed structure and formation energy", "method": {"name": "r²SCAN+rVV10", "program": "dft", "known_error": "On molecular and organic crystals with hydrogen in our tests, none with a Hubbard U, it put 14 formation energies 0.1 eV per atom below their measured enthalpies, and made volumes 5% too small, on average. Its competing phases and elements may have used any of our builds. Put on one zero, their energies agreed within 0.13 meV per atom in nine of ten, but about one magnetic run in fifty ended in another state."}, "notes": ["DFT took every step of the relaxation. No distortion of lower symmetry was looked for, except any that an order of spins or orbitals brings, so the crystal may be unstable against one.", "The hull is built from a list of measured and predicted phases of these elements, in the same method. Most of those were relaxed by a learned potential and then loosely by DFT, which in a few left the potential's cell as it was.", "The formation energy leaves out zero-point energy, which matters with so much hydrogen.", "The cohesive energy is relative to free atoms, and not to free molecules.", "An organic compound can lie far above the hull and still keep, since its bonds change only over high barriers.", "The groups are judged by their atoms' distances, and leave out bonds to metals.", "A label such as C1 counts that element's sites, in the structure's order.", "The formation energy is relative to graphite, H₂ molecules, O₂ molecules, N₂ molecules and orthorhombic S₈.", "Our list of phases has no other structure of this formula, so none was compared."], "caution": "Some of these results are doubtful; see the notes after them.", "values": {"formation_energy_eV_per_atom": -0.081, "energy_above_hull_meV_per_atom": 166, "cohesive_energy_eV_per_atom": 5.17, "band_gap_eV": 0.85, "gap_is_direct": false, "least_direct_gap_eV": 0.94, "density_g_per_cm3": 1.58, "volume_Å3_per_atom": 10.11, "magnetic_order": "none", "covalent_groups_of_non_metals_per_formula_unit": {"C10H10N2O2S4": 1, "C16H10": 1}, "dimensions_of_bonding": 0, "is_polar": false, "nearest_neighbours_Å": {"C–H": 1.08, "C–O": 1.21, "C–C": 1.36, "C–N": 1.37, "C–S": 1.65}, "neighbours": {"C1": "2 C at 1.37 and 1.46 Å (124° apart) and 1 S at 1.74 Å", "C2, C7, C10, C12 and C13": "1 H at 1.08 to 1.09 Å and 2 C at 1.36 to 1.43 Å (C–C–C 120 to 121°)", "C3": "1 O at 1.21 Å, 1 N at 1.38 Å (O–C–N 125°) and 1 S at 1.78 Å", "C4, C5 and C9": "3 C at 1.40 to 1.43 Å", "C6": "1 N at 1.37 Å, 1 C at 1.46 Å (N–C–C 111°) and 1 S at 1.65 Å", "C8": "2 H at 1.09 Å (108° apart), 1 N at 1.46 Å and 1 C at 1.52 Å (N–C–C 113°)", "C11": "3 H at 1.09 Å and 1 C at 1.52 Å", "H1, H2, H3, H4, H5, H6, H7, H8, H9 and H10": "1 C at 1.08 to 1.09 Å", "O": "1 C at 1.21 Å", "N": "3 C (1 at 1.37, 1 at 1.38 and 1 at 1.46 Å)", "S1": "2 C at 1.74 and 1.78 Å (91° apart)", "S2": "1 C at 1.65 Å"}, "lowest_mixture_of_other_formulas": [{"formula": "C", "share_of_atoms": 0.444}, {"formula": "(NH4)2S5", "space_group": "P2_1/c", "share_of_atoms": 0.208, "formation_energy_eV_per_atom": -0.3, "structure_is_from": "the Materials Project"}, {"formula": "CH4", "space_group": "I-43m", "share_of_atoms": 0.185, "formation_energy_eV_per_atom": -0.258, "structure_is_from": "the Materials Project"}, {"formula": "H2O", "space_group": "R-3", "share_of_atoms": 0.111, "formation_energy_eV_per_atom": -1.067, "structure_is_from": "the Materials Project"}, {"formula": "(NH4)2S", "space_group": "Fm-3m", "share_of_atoms": 0.051, "formation_energy_eV_per_atom": -0.377, "structure_is_from": "OQMD"}], "energy_above_that_mixture_meV_per_atom": 166}, "structure": {"cell": {"a": 7.295, "b": 7.726, "c": 10.556, "alpha": 70.79, "beta": 77.54, "gamma": 91.35}, "sites": [["C", "2i", 0.0047, 0.4726, 0.0679], ["C", "2i", 0.0622, 0.8827, 0.2409], ["C", "2i", 0.0764, 0.3507, 0.3015], ["C", "2i", 0.0791, 0.9814, 0.9561], ["C", "2i", 0.0893, 0.0305, 0.8123], ["C", "2i", 0.1417, 0.5072, 0.8209], ["C", "2i", 0.2143, 0.847, 0.1565], ["C", "2i", 0.2104, 0.563, 0.5682], ["C", "2i", 0.2283, 0.8955, 0.0116], ["C", "2i", 0.2469, -0.0076, 0.7273], ["C", "2i", 0.3732, 0.7138, 0.5003], ["C", "2i", 0.3839, 0.8615, 0.9225], ["C", "2i", 0.3924, 0.9089, 0.7825], ["H", "2i", 0.0521, 0.847, 0.3508], ["H", "2i", 0.1157, 0.5723, 0.5001], ["H", "2i", 0.2543, 0.0318, 0.6176], ["H", "2i", 0.2597, 0.4263, 0.5937], ["H", "2i", 0.3215, 0.8496, 0.4742], ["H", "2i", 0.3297, 0.7827, 0.1975], ["H", "2i", 0.4506, 0.698, 0.4046], ["H", "2i", 0.4709, 0.7063, 0.5664], ["H", "2i", 0.4985, 0.7974, 0.9643], ["H", "2i", 0.5143, 0.88, 0.7159], ["O", "2i", 0.1399, 0.2812, 0.4016], ["N", "2i", 0.0944, 0.5744, 0.6964], ["S", "2i", 0.1932, 0.3712, 0.1296], ["S", "2i", 0.3399, 0.4154, 0.8401]], "relaxed_in": "r²SCAN+rVV10", "before_relaxation": {"source": "a measured one from the Crystallography Open Database", "space_group": "P-1", "cell": {"a": 7.506, "b": 7.856, "c": 10.872, "alpha": 69.79, "beta": 76.82, "gamma": 89.71}, "sites": [["C", "2i", 0.0038, 0.4734, 0.0661], ["C", "2i", 0.0651, 0.8776, 0.233], ["C", "2i", 0.0713, 0.3562, 0.2952], ["C", "2i", 0.078, 0.983, 0.9557], ["C", "2i", 0.0862, 0.036, 0.8159], ["C", "2i", 0.1445, 0.5062, 0.8256], ["C", "2i", 0.2122, 0.8464, 0.15], ["C", "2i", 0.2126, 0.5576, 0.5787], ["C", "2i", 0.2256, 0.898, 0.0075], ["C", "2i", 0.2411, 0.002, 0.7312], ["C", "2i", 0.3528, 0.7163, 0.505], ["C", "2i", 0.3772, 0.8686, 0.9181], ["C", "2i", 0.3834, 0.9187, 0.7836], ["H", "2i", 0.061, 0.8424, 0.3246], ["H", "2i", 0.1347, 0.5515, 0.5202], ["H", "2i", 0.2485, 0.0356, 0.6392], ["H", "2i", 0.2746, 0.4463, 0.6004], ["H", "2i", 0.2927, 0.8273, 0.4886], ["H", "2i", 0.308, 0.79, 0.1852], ["H", "2i", 0.4172, 0.7079, 0.4205], ["H", "2i", 0.4383, 0.7154, 0.5587], ["H", "2i", 0.4757, 0.814, 0.9504], ["H", "2i", 0.4855, 0.8962, 0.7261], ["O", "2i", 0.1327, 0.2928, 0.3931], ["N", "2i", 0.097, 0.5702, 0.7046], ["S", "2i", 0.1867, 0.3734, 0.13], ["S", "2i", 0.3384, 0.4187, 0.8453]]}}, "measured": ["Measured at 298 K: a = 7.506 Å, b = 7.856 Å, c = 10.872 Å, α = 69.79°, β = 76.82° and γ = 89.71° (Fan et al., CrystEngComm, 2019; COD 7233018). The relaxed volume is 6.5% smaller. In the measured cell, the relaxed fractional coordinates put every atom but H within 0.16 Å of its measured place, and every H within 0.30 Å. A measured place of H is often rough, above all where it was found with X-rays, which hardly see H and put it too near the atom that it is bonded to."], "notes_on_the_results": {"notes": ["Its volume ends 7% smaller than in the measured structure from which it began. The calculation leaves out thermal and zero-point expansion.", "The strongest bonds, judged by their lengths, form separate C₁₀H₁₀O₂N₂S₄ and C₁₆H₁₀ groups, and the shortest contact between those is H–H at 2.00 Å. That joins two of one kind of part, and not parts of different kinds. Between atoms other than H it is C–O at 3.31 Å.", "No moments survive from a start with parallel spins.", "The band gap is indirect, from the zone-boundary point k = (0, 0.5, 0.5) to the zone-boundary point k = (0.5, −0.5, 0). The least direct gap lies at the zone-boundary point k = (0.5, −0.5, 0). Here k is in the reciprocal axes of the conventional cell.", "In our tests on crystals of molecules, so narrow a gap in r²SCAN+rVV10 was typically 25 to 40% narrower than HSE06's, which may itself be too narrow."]}, "run_times": {"relaxation_and_ground_state": ["The learned potential PET-MAD, first guess at the structure, which DFT may not use (54 atoms): 36 s on 4 vCPUs (AMD EPYC).", "r²SCAN+rVV10 single point, 2 runs (54 atoms, 18 k-points, spin-polarised): 12 to 16 s each on 16 vCPUs (AMD EPYC).", "r²SCAN+rVV10 relaxation, 7 runs (54 atoms): from 10 s (18 k-points, 2 steps) to 84 s (48 k-points, 17 steps) on 16 vCPUs, summing to 4.0 min.", "r²SCAN+rVV10 single point with band energies, 2 runs (54 atoms, 48 k-points): 16 s (bands at 29 k-points) and 27 s (bands at 156 k-points) on 16 vCPUs (AMD EPYC).", "Together these used 86 vCPU-minutes."]}}